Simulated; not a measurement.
{"formula": "Sr3Rh4Al12", "space_group": "P6_3/mmc", "property": "electric field gradients and quadrupole couplings", "method": {"name": "r²SCAN", "program": "dft", "known_error": "In our tests on 74 crystals, 83 quadrupole couplings of various elements lay typically 10% from the measured ones, and within 25% four times in five, though small ones can be far off."}, "notes": ["The gradients are for atoms at rest. Vzz is the tensor's principal value of largest size. A coupling is the size of eQVzz/h, for the isotope's tabulated quadrupole moment Q (Stone, IAEA, INDC(NDS)-0833, 2021). A site's number counts its element's sites in the structure's order."], "caution": "Some of these results are doubtful; see the notes after them.", "values": {"sites": {"Sr": {"Vzz_1e21_V_per_m2": 8.93, "asymmetry": 0.11, "isotope": "87Sr", "quadrupole_coupling_size_MHz": 65.8, "highest_NQR_line_MHz": 11.0}, "Rh1": {"Vzz_1e21_V_per_m2": 3.01, "asymmetry": 0.0}, "Rh2": {"Vzz_1e21_V_per_m2": 2.14, "asymmetry": 0.59}, "Al1": {"Vzz_1e21_V_per_m2": -5.23, "asymmetry": 0.0, "Vzz_axis": "along c (towards a neighbouring Rh)", "isotope": "27Al", "quadrupole_coupling_size_MHz": 18.5, "highest_NQR_line_MHz": 5.56}, "Al2": {"Vzz_1e21_V_per_m2": 2.87, "asymmetry": 0.0, "Vzz_axis": "along c", "isotope": "27Al", "quadrupole_coupling_size_MHz": 10.2, "highest_NQR_line_MHz": 3.05}, "Al3": {"Vzz_1e21_V_per_m2": 2.09, "asymmetry": 1.0, "isotope": "27Al", "quadrupole_coupling_size_MHz": 7.42, "highest_NQR_line_MHz": 1.96}, "Al4": {"Vzz_1e21_V_per_m2": 1.91, "asymmetry": 0.15, "Vzz_axis": "along c", "isotope": "27Al", "quadrupole_coupling_size_MHz": 6.78, "highest_NQR_line_MHz": 2.03}}}, "structure": {"cell": {"a": 8.947, "c": 9.668}, "sites": [["Sr", "6h", 0.1936, 0.3872, 0.25], ["Rh", "2a", 0, 0, 0], ["Rh", "6g", 0.5, 0, 0], ["Al", "2b", 0, 0, 0.25], ["Al", "4f", "1/3", "2/3", 0.5094], ["Al", "6h", 0.5633, 0.1266, 0.25], ["Al", "12k", 0.1622, 0.3244, 0.5781]], "relaxed_in": "r²SCAN", "starting_structure": "a guess, made by putting other elements into another crystal's structure, and relaxing or resizing it with learned potentials"}, "ground_state": {"method": "r²SCAN", "program": "dft", "energy_above_hull_meV_per_atom": 0, "magnetic_order": "none"}, "notes_on_the_results": {"notes": ["By Löwdin's projections, Al1's p orbital along the axis of Vzz holds 0.81 electrons, and the two across it 0.60 each on average; Al2's p orbital along the axis of Vzz holds 0.65 electrons, and the two across it 0.73 each on average; Al3's p orbital along the axis of Vzz holds 0.64 electrons, and the two across it 0.77 each on average. These counts move charge from anions to cations, so they compare only between sites with like neighbours, and to about 0.03 electron. In our tests such counts followed large changes of a gradient, but not always those of about 10%.", "At Sr, Rh1 and Rh2, a coarser mesh of k-points may change the gradient by up to a quarter, or by 0.04 × 10²¹ V/m² where it is small.", "Where the asymmetry is near 1, Vzz's sign and axis say little."]}, "run_times": {"this_property": ["r²SCAN single point with electric field gradients, 2 runs (38 atoms): 26 s (5×5×5 k-mesh) and 30 s (6×6×6 k-mesh) on 16 vCPUs (Intel Xeon).", "r²SCAN single point (38 atoms, 180 k-points): 32 s on 16 vCPUs (Intel Xeon).", "Together these used 23 vCPU-minutes."]}}